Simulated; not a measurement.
{"property": "binding of a point defect to a dislocation", "host": "BAs", "host_structure": "zinc-blende", "dislocation": "90° Shockley partial", "burgers_vector": "1/6⟨112⟩, 1.95 Å long", "line": "⟨110⟩", "glide_plane": "{111}", "core": "B core", "form": "glide set, with the double-period reconstruction", "defect": "interstitial Zn", "series": ["Interstitials at the 90° Shockley partial (B core; double period) in BAs, by defect", "Interstitial Zn at the dislocations of BAs, by dislocation"], "definition": "The defect's energy in the perfect crystal less that at its best place found at the core, each over the same cell without it, so that a positive value means attraction. The defect is defined by the atoms added and removed, and may take any shape. The main value has the Fermi level at the middle of each method's own gap, and on each side the charge that HSE06 makes stable there, among those found. The cores' own bands keep their filling.", "cell": "A periodic cell of 576 atoms, 13.5 Å long along the line, has two straight dislocations of opposite sign, joined by a ribbon of intrinsic stacking fault. Each lies 17 Å from the nearest other, and the cell was strained to cancel its mean stress, except along the line. The two cores are chemically unlike, and can carry opposite charges, which shifts each one's electrostatic potential. One dislocation takes the defect.", "method": "Plane-wave PAW DFT in our DFT code, at 0 K, with no vibrations or spin–orbit coupling. Every run has a cutoff of 330 eV (the middle of its fade, and below the program's default for many elements), with our DFT code's larger frozen core for As, and Gaussian smearing of 0.01 eV. r²SCAN relaxed the structures, at its own lattice. The values in HSE06 and a dielectric-dependent r²SCAN hybrid (10.7% exact exchange, which is 1/ε∞ in r²SCAN) are single points on those. Each supercell's energy follows our DFT code's search for lower electronic states, magnetic ones included. The reference is a perfect supercell of 576 atoms with the same length along the line. Forces are under 0.02 eV/Å, at the k-point (¼, ¼, ¼). Charged cells have Kumagai and Oba's correction, with r²SCAN's static permittivity (a mean of 9.4), and the two cells are aligned by the potential at the atoms farthest from the cores. A charge counts only where our own test finds its carriers bound to the defect, and not spread through the cell or along a core. A carrier that only a hybrid's own relaxation would trap is missed.", "search": "At the core the learned potential PET-MAD made 96 relaxations, from unlike hollows and other places and from random leaps. At each charge of the main search another learned potential relaxed 76 starts. In 112 more in all, the interstitial had changed places with a near atom. DFT relaxed 22 structures: the lowest of those, and at other charges its own lowest and some with a bond opened. The perfect crystal was searched likewise, with 18 in DFT.", "known_errors": "This kind of calculation missed its small check against measurements. In Si, r²SCAN binds neutral O 44% and neutral B 90% more strongly than measured, and neutral Au 53% more weakly, though measurements average over sites. A weaker check of sites, mostly against images of nitride alloys, passed with 9 of 10: in eight cases in GaN, AlN and diamond (four from one experiment) r²SCAN puts the solute on the observed side of the core, as its size alone would, and in GaN it picks the dislocation that gathers more Al, but not the one that gathers more Mg. Binding energies in other hosts, and the charge levels, are unchecked. In 15 repeats, a cell with 1.8 times the atoms changed r²SCAN's binding by 0.025 eV (3%) on average, and by up to 0.08 eV (20%) for a charged dopant in GaAs. In 5, a longer line changed it by 0.016 eV (1%) on average. In 29 random cases, two searches from different seeds, one twice as wide and neither with exchanges of atoms, gave main values within 0.05 eV in 25. For a vacancy and an interstitial in SiC they differed by 0.6 and 0.7 eV (19 and 66%). In 6 cases the energy at some charge differed by over 0.1 eV, so the other charges and the levels are less sure. On 67 bindings in 14 semiconductors, r²SCAN in VASP differed by 0.024 eV (2%) on average, and at most by 0.18 eV (43%), for Cu in InP. That leaves out five in which VASP ended in another spin state, and those in which it gave no value. In 58 tests of r²SCAN, PBEsol and RPBE on small cells, these settings gave forces within 0.5% of those at 600 eV with the default cores.", "doubts": ["Some of these results are doubtful; see the notes after them."], "charge": {"at_the_core": 0, "in_the_perfect_crystal": 2}, "binding_energy_eV": {"r²SCAN": 4.32, "HSE06": 4.1, "dielectric-dependent r²SCAN hybrid": 4.38}, "by_charge": {"+2": {"r²SCAN at the core": "4 As + 1 B at 2.33–2.61 Å, 0.0 μB", "r²SCAN in the perfect crystal": "4 B + 6 As at 2.15–2.52 Å, 0.0 μB", "binding_eV": {"r²SCAN": 2.97, "HSE06": 2.75}}, "+1": {"r²SCAN at the core": "4 As + 1 B at 2.31–2.72 Å, 1.0 μB", "binding_eV": {"r²SCAN": 3.79, "HSE06": 3.7}}, "0": {"r²SCAN at the core": "4 As + 1 B at 2.31–2.78 Å, 0.0 μB", "r²SCAN in the perfect crystal": "4 As at 2.26–2.29 Å, 0.0 μB", "binding_eV": {"r²SCAN": 4.43, "HSE06": 4.51}}, "−1": {"r²SCAN at the core": "not calculated", "r²SCAN in the perfect crystal": "4 As at 2.27–2.28 Å, 1.0 μB"}, "−2": {"r²SCAN at the core": "changes the other dislocation's bonds, probably by passing carriers to it", "r²SCAN in the perfect crystal": "4 As at 2.27–2.29 Å, 0.0 μB"}}, "charge_levels": {"about": "Transitions between the charges that count, in eV above the perfect crystal's valence edge, so with no shallow, hydrogen-like ones. HSE06 has only the charges that r²SCAN makes stable, or nearly so, in or near its gap, at the core or in the crystal. The core's are given only within the window in which the clean core stays neutral, as judged by the clean array's bands and by opening a bond to trap two carriers.", "r²SCAN": {"crystal's_gap": 1.4, "in_the_perfect_crystal": {"+2/0": 0.75, "0/−1": 1.0, "−1/−2": 1.11}, "window": [0.11, 0.54], "at_the_core": "none found", "binding_eV_with_the_Fermi_level_at_the_window's_ends": [3.14, 4.0]}, "HSE06": {"crystal's_gap": 1.84, "in_the_perfect_crystal": {"+2/0": 1.13, "0/−1": 1.31, "−1/−2": 1.39}, "window": [0.13, 0.98], "at_the_core": {"+2/0": 0.24}, "binding_eV_with_the_Fermi_level_at_the_window's_ends": [2.75, 4.22]}}, "by_place": {"about": "r²SCAN's binding at each unlike place that it relaxed, with the charge +2 there and in the perfect crystal.", "columns": ["x from the core's middle (Å)", "y", "the clean site's volume (% over the crystal's)", "nearest atoms", "binding (eV)"], "rows": [[0.0, -2.5, 3.6, "4 As + 1 B at 2.33–2.61 Å", 2.97], [-0.6, 0.1, 1.6, "4 As + 3 B at 2.32–2.72 Å", 2.87], [-1.1, 0.1, 0.0, "4 B + 4 As at 2.17–2.63 Å", 2.6], [1.1, 0.1, -0.4, "4 B + 4 As at 2.14–2.65 Å", 2.48], [1.7, -1.7, 2.2, "5 B + 2 As at 2.08–2.59 Å"], [-1.2, -1.7, 2.2, "4 B + 2 As at 2.06–2.57 Å"]]}, "structures_in_r²SCAN": {"about": "Of the main states. Atoms are given in Å from the guest, with z along the line, and at the core y normal to {111}. The crystal's nearest neighbours are 2.07 Å apart. An interstitial's clean site is the six nearest atoms of the clean cell. A Löwdin charge depends on its basis, and suits only a comparison of the two places.", "clean_core": {"period_ang": 6.77, "in_6.77_ang_of_line": {"rings_of_3_4_5_or_7_atoms": {"5": 4, "7": 8}, "atoms_without_their_four_usual_neighbours": {"B bonded to 3 As and 1 B": 4}}, "shortest_and_longest_bonds_ang": {"B–As": [2.0, 2.22], "B–B": [1.79, 1.79]}, "least_and_greatest_bond_angle_deg": [91, 134]}, "at_the_core": {"ang_from_the_core's_middle": 2.7, "side": "away from the extra half-plane (stretched)", "clean_site's_Voronoi_volume_percent_over_the_crystal's": 3.6, "nearest_atoms": "4 As + 1 B at 2.31–2.78 Å", "host_atoms_that_moved_over_0.3_bonds": 2, "Lowdin_charge_e": 1.3, "moment_added_to_the_cell_muB": 0.0, "atoms": ["Zn 0.00 0.00 0.00", "As 1.22 -0.76 1.81", "As 1.23 -0.75 -1.81", "As -2.19 -0.79 0.08", "As -0.67 2.15 -0.62", "B 0.97 2.58 0.33", "B 0.18 -0.05 3.42", "B 0.31 3.00 1.69", "B 0.22 0.00 -3.46", "B 1.09 -2.84 -1.69", "B -2.01 -2.87 0.07", "B 1.08 -2.84 1.74", "B -3.13 -0.05 -1.63", "B -3.09 -0.06 1.80", "B 3.22 -0.09 -1.68", "B 3.23 -0.09 1.77"]}, "in_the_perfect_crystal": {"nearest_atoms": "4 B + 6 As at 2.15–2.52 Å", "host_atoms_that_moved_over_0.3_bonds": 0, "Lowdin_charge_e": 1.57, "moment_added_to_the_cell_muB": 0.0, "charge_correction_eV": 0.36, "atoms": ["Zn 0.00 0.00 0.00", "B 1.02 -0.72 1.75", "B 1.01 -0.72 -1.76", "B 0.00 2.15 0.00", "B -2.03 -0.72 0.00", "As 1.03 1.45 1.78", "As -1.03 -1.45 1.78", "As 1.03 1.45 -1.78", "As -2.06 1.45 0.00", "As -1.03 -1.45 -1.78", "As 2.06 -1.45 0.00"]}}, "notes_on_the_results": {"doubts": ["In r²SCAN the clean cell would itself take up charge at that Fermi level, so the neutral line isn't the true reference there."]}, "run_times": ["r²SCAN relaxation of the host alone in the dipole's cell, with a search for lower electronic states, in our DFT code (576 atoms): 20 s on one H100.", "a search of a defect's sites and shapes, with the learned potential PET-MAD, 2 runs (576 atoms): 337 to 635 s each on 16 vCPUs (AMD EPYC).", "r²SCAN relaxation of the defect in the dipole's cell, with a search for lower electronic states, in our DFT code, 22 runs (577 atoms): 23 to 69 s each on one H100.", "relaxations with a learned potential, and not DFT, 16 runs (577 atoms): 4 to 21 s each on one shared H100.", "r²SCAN relaxation of the host after the guest has left, in the dipole's cell, with a search for lower electronic states, in our DFT code, 6 runs (576 atoms): 25 to 57 s each on one H100.", "HSE06 single point of the defect in the dipole's cell, with a search for lower electronic states, in our DFT code, 3 runs (577 atoms): 36 to 37 s each on one H100.", "HSE06 single point of the host alone in the dipole's cell, with a search for lower electronic states, in our DFT code (576 atoms): 34 s on one H100.", "r²SCAN relaxation of carriers that the clean core traps, in the dipole's cell, with a search for lower electronic states, in our DFT code, 2 runs (576 atoms): 23 to 40 s each on one H100.", "dielectric-dependent r²SCAN hybrid single point of the defect in the dipole's cell, with a search for lower electronic states, in our DFT code (577 atoms): 46 s on one H100.", "dielectric-dependent r²SCAN hybrid single point of the host alone in the dipole's cell, with a search for lower electronic states, in our DFT code (576 atoms): 42 s on one H100.", "r²SCAN relaxation of the host alone in the perfect supercell, with a search for lower electronic states, in our DFT code (576 atoms): 20 s on one H100.", "r²SCAN relaxation of the defect in the perfect supercell, with a search for lower electronic states, in our DFT code, 18 runs (577 atoms): 21 to 52 s each on one H100.", "HSE06 single point of the defect in the perfect supercell, with a search for lower electronic states, in our DFT code, 5 runs (577 atoms): 36 to 44 s each on one H100.", "HSE06 single point of the host alone in the perfect supercell, with a search for lower electronic states, in our DFT code (576 atoms): 38 s on one H100.", "dielectric-dependent r²SCAN hybrid single point of the defect in the perfect supercell, with a search for lower electronic states, in our DFT code (577 atoms): 48 s on one H100.", "dielectric-dependent r²SCAN hybrid single point of the host alone in the perfect supercell, with a search for lower electronic states, in our DFT code (576 atoms): 47 s on one H100."]}